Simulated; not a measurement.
{"formula": "Tl2Te3O7", "space_group": "P-1", "property": "phonon spectrum", "method": {"name": "harmonic phonons by finite displacements in r²SCAN", "program": "The DFT code for the forces and phonopy 4.13 for the interpolation, with our own scripts for the force constants and sums", "known_error": "In our tests of r²SCAN on insulators without moments, the highest optical frequency at Γ, without any longitudinal shift, was typically 1.3% from the measured one (91 crystals) and the entropy at 298 K 1.2% (62), with nine in ten within about 6 and 4%, but one soft polar mode was 30% too low."}, "notes": ["The force constants are from frozen waves at 8 distinct wavevectors, on a superlattice that is at least 13 Å across.", "The LO–TO splitting is from Born charges and ε∞ found by perturbation theory with r²SCAN.", "The optical frequencies at Γ are without the shift of the longitudinal modes.", "The sums over the modes are given whether or not the crystal survives to each temperature, and leave out anharmonicity and thermal expansion.", "An instability between the calculated wavevectors could be missed, as could a weak one to a uniform strain.", "The Debye temperature is that of a Debye spectrum with the same mean frequency, and can lie far from the usual one, which rests on the sound waves.", "Wavevectors q are in the reciprocal axes of the conventional cell.", "The vibrations are calculated without spin–orbit coupling, which can shift them with such heavy atoms.", "The remaining notes are on the crystal's structure and ground state.", "The gap in r²SCAN is typically 20 to 30% too narrow, by our tests."], "caution": "Some of these results are doubtful; see the notes after them.", "structure": {"cell": {"a": 6.881, "b": 7.507, "c": 10.036, "alpha": 92.34, "beta": 108.75, "gamma": 113.09}, "sites": [["Tl", "2i", 0.1132, 0.3522, 0.1719], ["Tl", "2i", 0.2964, 0.5448, 0.5661], ["Te", "2i", 0.1309, 0.8529, 0.232], ["Te", "2i", 0.264, 0.0134, 0.6638], ["Te", "2i", 0.4882, 0.7104, 0.9843], ["O", "2i", 0.0517, 0.9691, 0.3669], ["O", "2i", 0.1081, 0.7431, 0.6294], ["O", "2i", 0.1544, 0.647, 0.32], ["O", "2i", 0.2354, 0.6543, 0.032], ["O", "2i", 0.3242, 0.0334, 0.8673], ["O", "2i", 0.349, 0.4009, 0.8782], ["O", "2i", 0.4428, 0.0379, 0.3097]], "relaxed_in": "r²SCAN", "starting_structure": "a calculated one from the Materials Project"}, "values": {"has_imaginary_modes": false, "highest_frequency_cm-1": 777, "optical_frequencies_at_gamma_cm-1": [25, 26, 38, 40, 42, 47, 48, 53, 54, 57, 60, 63, 67, 72, 85, 93, 95, 99, 102, 109, 112, 116, 123, 129, 141, 145, 147, 152, 162, 172, 174, 186, 186, 199, 208, 211, 226, 227, 250, 270, 274, 290, 306, 311, 316, 323, 338, 345, 358, 374, 394, 416, 423, 459, 471, 554, 568, 576, 610, 627, 640, 656, 669, 731, 741, 750, 753, 754, 765], "highest_longitudinal_frequency_at_gamma_cm-1": 776, "frequencies_at_zone_boundary_cm-1": {"q = (0, 0, 1/2)": [19, 20, 21, 24, 29, 35, 38, 40, 45, 47, 51, 53, 60, 60, 64, 68, 68, 87, 93, 96, 98, 106, 109, 109, 120, 128, 129, 138, 141, 146, 155, 169, 171, 175, 187, 188, 202, 205, 219, 230, 241, 248, 275, 278, 294, 302, 314, 317, 321, 339, 354, 358, 382, 403, 417, 429, 463, 471, 567, 569, 570, 614, 628, 646, 664, 674, 739, 743, 749, 756, 756, 765], "q = (0, 1/2, 0)": [21, 27, 28, 34, 35, 38, 38, 44, 50, 52, 55, 59, 59, 61, 64, 67, 70, 89, 96, 98, 99, 101, 109, 111, 116, 125, 127, 135, 137, 143, 153, 168, 172, 176, 185, 187, 202, 206, 226, 228, 237, 249, 274, 277, 295, 310, 316, 323, 324, 345, 349, 351, 374, 405, 408, 426, 460, 475, 563, 566, 571, 605, 627, 647, 669, 706, 736, 737, 747, 758, 767, 772], "q = (1/2, 0, 1/2)": [23, 25, 33, 33, 34, 43, 44, 46, 47, 53, 55, 57, 63, 64, 65, 68, 79, 81, 91, 93, 103, 104, 106, 117, 122, 126, 131, 138, 142, 157, 158, 167, 177, 181, 181, 189, 205, 226, 229, 236, 252, 266, 286, 290, 302, 305, 312, 318, 329, 346, 354, 367, 388, 393, 404, 425, 461, 473, 565, 604, 618, 620, 624, 639, 665, 668, 737, 738, 753, 754, 766, 767], "q = (0, 1/2, 1/2)": [23, 25, 29, 33, 36, 39, 39, 43, 52, 53, 54, 58, 61, 62, 66, 68, 72, 87, 96, 99, 102, 103, 106, 111, 114, 118, 132, 140, 143, 148, 151, 159, 170, 176, 185, 188, 200, 216, 218, 228, 234, 253, 268, 277, 295, 310, 315, 319, 326, 340, 350, 350, 370, 398, 424, 424, 461, 475, 553, 571, 580, 604, 627, 647, 679, 680, 738, 741, 744, 751, 767, 777], "q = (1/2, 0, 0)": [24, 25, 29, 30, 33, 42, 48, 49, 53, 53, 54, 58, 61, 62, 63, 65, 72, 85, 93, 94, 103, 103, 108, 113, 116, 122, 132, 136, 140, 153, 165, 171, 172, 179, 184, 191, 210, 225, 227, 238, 251, 266, 288, 291, 300, 308, 309, 316, 337, 344, 352, 376, 385, 395, 402, 427, 458, 473, 558, 604, 620, 623, 631, 637, 644, 688, 732, 736, 752, 762, 762, 766], "q = (1/2, 1/2, 1/2)": [26, 27, 30, 39, 40, 40, 43, 47, 50, 54, 58, 59, 63, 63, 68, 69, 76, 80, 82, 86, 101, 103, 107, 111, 116, 126, 132, 136, 146, 156, 164, 169, 175, 178, 187, 194, 219, 223, 230, 232, 252, 265, 288, 292, 304, 310, 323, 323, 328, 336, 352, 375, 392, 394, 400, 420, 458, 470, 562, 594, 618, 625, 635, 640, 651, 666, 732, 751, 752, 753, 768, 768], "q = (1/2, 1/2, 0)": [27, 29, 32, 34, 39, 41, 47, 49, 53, 55, 55, 60, 62, 65, 69, 70, 75, 79, 83, 84, 101, 102, 106, 116, 119, 129, 130, 139, 145, 154, 162, 168, 175, 183, 186, 194, 213, 223, 231, 232, 255, 264, 285, 292, 305, 307, 321, 323, 330, 332, 356, 377, 387, 392, 405, 421, 456, 470, 570, 590, 620, 622, 634, 636, 652, 670, 729, 744, 751, 759, 766, 773]}, "dispersion_cm-1": {"(ζ, 0, 0)": {"ζ = 0": [0, 0, 0, 25, 26, 38, 42, 42, 47, 48, 53, 54, 58, 60, 66, 67, 72, 87, 93, 96, 99, 106, 109, 116, 118, 126, 129, 141, 145, 147, 152, 162, 174, 177, 186, 187, 208, 211, 226, 226, 241, 250, 274, 280, 290, 308, 311, 323, 332, 343, 358, 367, 392, 394, 416, 423, 460, 471, 559, 568, 600, 610, 627, 646, 669, 692, 737, 741, 753, 753, 761, 765], "ζ = 1/4*": [15, 17, 26, 27, 36, 39, 42, 43, 47, 53, 54, 56, 60, 63, 67, 73, 73, 83, 88, 94, 100, 102, 111, 113, 121, 127, 131, 136, 140, 152, 156, 162, 177, 180, 186, 192, 208, 223, 227, 232, 253, 262, 278, 284, 295, 304, 312, 321, 330, 343, 355, 364, 392, 395, 409, 426, 458, 472, 558, 593, 606, 608, 626, 641, 663, 691, 735, 738, 754, 757, 761, 766], "ζ = 1/2": [24, 25, 29, 30, 33, 42, 48, 49, 53, 53, 54, 58, 61, 62, 63, 65, 72, 85, 93, 94, 103, 103, 108, 113, 116, 122, 132, 136, 140, 153, 165, 171, 172, 179, 184, 191, 210, 225, 227, 238, 251, 266, 288, 291, 300, 308, 309, 316, 337, 344, 352, 376, 385, 395, 402, 427, 458, 473, 558, 604, 620, 623, 631, 637, 644, 688, 732, 736, 752, 762, 762, 766]}, "(0, ζ, 0)": {"ζ = 0": [0, 0, 0, 26, 28, 38, 40, 42, 48, 48, 54, 54, 58, 60, 63, 67, 72, 85, 93, 98, 99, 109, 111, 114, 116, 123, 129, 141, 145, 151, 152, 162, 172, 174, 186, 187, 199, 211, 226, 226, 227, 250, 274, 274, 290, 311, 314, 321, 323, 344, 357, 358, 394, 397, 416, 423, 461, 471, 557, 568, 583, 610, 627, 641, 669, 709, 734, 741, 750, 753, 765, 770], "ζ = 1/4*": [15, 19, 24, 27, 34, 36, 42, 43, 46, 49, 53, 57, 58, 62, 63, 68, 71, 88, 94, 97, 100, 106, 110, 111, 119, 123, 130, 137, 139, 147, 154, 166, 172, 174, 184, 190, 202, 208, 219, 228, 237, 250, 274, 276, 292, 308, 316, 322, 323, 345, 353, 355, 380, 404, 412, 424, 461, 474, 557, 569, 576, 609, 627, 644, 669, 707, 734, 740, 748, 756, 766, 771], "ζ = 1/2": [21, 27, 28, 34, 35, 38, 38, 44, 50, 52, 55, 59, 59, 61, 64, 67, 70, 89, 96, 98, 99, 101, 109, 111, 116, 125, 127, 135, 137, 143, 153, 168, 172, 176, 185, 187, 202, 206, 226, 228, 237, 249, 274, 277, 295, 310, 316, 323, 324, 345, 349, 351, 374, 405, 408, 426, 460, 475, 563, 566, 571, 605, 627, 647, 669, 706, 736, 737, 747, 758, 767, 772]}, "(0, 0, ζ)": {"ζ = 0": [0, 0, 0, 25, 26, 38, 40, 42, 48, 51, 53, 54, 59, 60, 63, 67, 72, 85, 93, 95, 99, 104, 109, 116, 118, 123, 129, 141, 145, 151, 152, 162, 173, 174, 186, 190, 201, 211, 222, 226, 234, 250, 274, 277, 290, 308, 311, 317, 323, 339, 355, 358, 386, 394, 423, 428, 464, 471, 563, 568, 578, 610, 627, 643, 669, 674, 739, 741, 751, 753, 759, 765], "ζ = 1/4*": [10, 12, 20, 24, 26, 34, 39, 42, 48, 49, 52, 55, 58, 61, 63, 68, 70, 86, 93, 96, 98, 105, 107, 113, 120, 126, 129, 139, 143, 147, 154, 166, 172, 174, 187, 189, 202, 207, 220, 229, 237, 249, 275, 277, 292, 305, 312, 318, 322, 339, 354, 358, 384, 399, 420, 428, 463, 471, 564, 569, 575, 612, 628, 645, 666, 674, 739, 742, 750, 754, 758, 765], "ζ = 1/2": [19, 20, 21, 24, 29, 35, 38, 40, 45, 47, 51, 53, 60, 60, 64, 68, 68, 87, 93, 96, 98, 106, 109, 109, 120, 128, 129, 138, 141, 146, 155, 169, 171, 175, 187, 188, 202, 205, 219, 230, 241, 248, 275, 278, 294, 302, 314, 317, 321, 339, 354, 358, 382, 403, 417, 429, 463, 471, 567, 569, 570, 614, 628, 646, 664, 674, 739, 743, 749, 756, 756, 765]}}, "density_of_states": {"bin_width_cm-1": 40, "percent_of_modes": [8, 16, 11, 8, 7, 6, 4, 6, 6, 3, 3, 3, 0, 0, 3, 4, 3, 1, 6, 3]}, "mean_frequency_cm-1": 277, "mean_frequency_by_element_cm-1": {"Tl": 54, "Te": 172, "O": 386}, "debye_temperature_of_the_mean_frequency_K": 532, "widest_gap_cm-1": 78, "branch_groups": [{"branches": 56, "range_cm-1": [0, 429], "kinetic_energy_percent": {"O": 49, "Te": 30, "Tl": 21}}, {"branches": 2, "range_cm-1": [456, 475], "kinetic_energy_percent": {"O": 94}}, {"branches": 8, "range_cm-1": [553, 718], "kinetic_energy_percent": {"O": 91}}, {"branches": 6, "range_cm-1": [729, 777], "kinetic_energy_percent": {"O": 91}}], "zero_point_energy_meV_per_atom": 51.6, "vibrational_free_energy_meV_per_atom": {"50 K": 50, "100 K": 46, "200 K": 27, "298 K": -1, "600 K": -124, "1000 K": -343}, "vibrational_entropy_J_per_K_mol_atoms": {"50 K": 5.8, "100 K": 12.7, "200 K": 23.1, "298 K": 30.8, "600 K": 46.4, "1000 K": 58.6}, "isochoric_heat_capacity_J_per_K_mol_atoms": {"50 K": 7.5, "100 K": 12.4, "200 K": 17.8, "298 K": 20.6, "600 K": 23.5, "1000 K": 24.4}, "isochoric_specific_heat_at_298_K_J_per_g_K": 0.273, "mean_on_site_force_constant_N_per_m": {"Tl": 48, "Te": 429, "O": 186}, "rms_displacement_along_one_axis_at_298_K_Å": null, "rms_displacement_along_one_axis_at_0_K_Å": null, "rms_displacement_by_axis_at_298_K_Å": null}, "ground_state": {"method": "r²SCAN", "program": "dft", "energy_above_hull_meV_per_atom": 0, "magnetic_order": "none"}, "notes_on_the_results": {"notes": ["No mode is imaginary at the wavevectors that were calculated. Between them the interpolation dips to 6i cm⁻¹ in a few modes, which is probably its own error.", "The zone's boundary is listed only where a wave doubles the cell. The softest mode there has 44% of its kinetic energy on Te, 42% on Tl and 14% on O.", "The displacements are unsettled and may be far off, and the sums at 50 to 200 K are less sure than the rest, since they rest on the longest waves, which the interpolation makes too soft.", "The dispersion's lines are in the reciprocal axes of the conventional cell, and run from Γ up to the wave that doubles the primitive cell. A point with * is interpolated, which is least sure for the lowest branches, and can make a real mode imaginary. At ζ = 0 the longitudinal modes have their shift for that direction. Here the interpolation may well make the lowest modes too soft."]}, "run_times": {"this_property": ["r²SCAN single point, 334 runs: from 10 s (24 atoms, 4×4×4 k-mesh) to 1.8 min (48 atoms, 32 k-points) on 16 vCPUs, summing to 2.9 h.", "r²SCAN DFPT permittivity and Born charges with their ground state (24 atoms, 24 k-points, further k-points of its own for the field's response): 40 s on 16 vCPUs (AMD EPYC).", "phonopy, phonon spectrum and thermal properties from given force constants (24 atoms): 16 s on 4 vCPUs (AMD EPYC).", "phonopy, phonon density of states from given force constants (24 atoms): 8 s on 4 vCPUs (AMD EPYC).", "phonopy, phonon dispersion from given force constants (24 atoms): 4 s on 4 vCPUs (AMD EPYC).", "Together these used 46 vCPU-hours."]}}